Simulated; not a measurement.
{"formula": "NaPuAsO", "space_group": "P4/nmm", "property": "relaxed structure and formation energy", "method": {"name": "r²SCAN", "program": "dft", "known_error": "On compounds of Pa to Cm in our tests, with or without rVV10, it missed over 50 measured formation enthalpies by 0.07 to 0.08 eV per atom and 147 volumes by 2.2% on average."}, "notes": ["The values with spin–orbit coupling rest on a further run, with no atom moved and the spins started along c. All the others leave it out. With Pa to Cm we haven't tested the coupling's effect on the formation energy against measurement, and it can differ much between functionals and between programs.", "The hull is built from a list of measured and predicted phases of these elements, in the same method. Most of those were relaxed by a learned potential and then loosely by DFT, which in a few left the potential's cell as it was.", "In our tests the cohesive energies of Th to Cm missed by up to 1 eV per atom.", "The density takes Pu's mass number as 244.", "The states at the Fermi level are averaged over about 0.1 eV.", "Our list of phases has no other structure of this formula, so none was compared.", "A partly filled 5f shell has several states in r²SCAN, and a calculation can end in one that is up to 0.1 eV per atom above the lowest, with another gap and another ranking of the magnetic orders. In our tests, r²SCAN's volumes for metals with moments on plutonium ran from 6% too small to 10% too large.", "The moments on plutonium are the spins alone, without the orbital moment, which opposes the spin and is usually as large or larger. The real moments on plutonium, and their order, may be quite different, and in many such metals they vanish.", "Plutonium has no stable isotope, so this crystal is radioactive.", "DFT can miss strong correlation in the 5f bands of plutonium, so the real states at the Fermi level may be quite different.", "r²SCAN can give a metal moments that are too large, or that the real one lacks, and can choose the wrong order."], "caution": "Some of these results are doubtful; see the notes after them.", "structure": {"origin_choice": 2, "cell": {"a": 3.951, "c": 9.709}, "sites": [["Na", "2a", 0.75, 0.25, 0], ["Pu", "2c", 0.25, 0.25, 0.3737], ["As", "2c", 0.25, 0.25, 0.7815], ["O", "2b", 0.75, 0.25, 0.5]], "relaxed_in": "r²SCAN", "before_relaxation": {"source": "a calculated one from the Open Quantum Materials Database", "space_group": "P4/nmm", "origin_choice": 2, "cell": {"a": 4.005, "c": 10.206}, "sites": [["Na", "2a", 0.75, 0.25, 0], ["Pu", "2c", 0.25, 0.25, 0.3798], ["As", "2c", 0.25, 0.25, 0.7947], ["O", "2b", 0.75, 0.25, 0.5]]}}, "values": {"formation_energy_eV_per_atom": -1.805, "energy_above_hull_meV_per_atom": 102, "cohesive_energy_eV_per_atom": 4.31, "band_gap_eV": 0.0, "states_at_fermi_level_per_eV_per_atom": 0.43, "unenhanced_sommerfeld_coefficient_mJ_per_K2_per_mol_of_atoms": 1.02, "density_g_per_cm3": 7.85, "volume_Å3_per_atom": 18.94, "magnetic_order": "ferromagnetic", "kind_of_order_is_decided_in_this_method": false, "net_moment_μB_per_formula_unit": 4.03, "formation_energy_with_spin_orbit_eV_per_atom": -1.817, "band_gap_with_spin_orbit_eV": 0.0, "states_at_fermi_level_with_spin_orbit_per_eV_per_atom": 0.53, "dimensions_of_bonding": 3, "is_polar": false, "nearest_neighbours_Å": {"Pu–O": 2.32, "Na–Na": 2.79, "Na–As": 2.9}, "neighbours": {"Na": "4 Na at 2.79 Å and 4 As at 2.90 Å", "Pu": "4 O at 2.32 Å and 4 As at 3.17 Å [1 more As at 3.96 Å]", "As": "4 Na at 2.90 Å and 4 Pu at 3.17 Å", "O": "4 Pu at 2.32 Å"}, "shortest_distances_of_other_pairs_Å": {"Pu–Pu": 3.72}, "lowest_mixture_of_other_formulas": [{"formula": "Pu5O9", "space_group": "P-1", "share_of_atoms": 0.389, "formation_energy_eV_per_atom": -3.558, "structure_is_by_analogy": true}, {"formula": "PuAs", "space_group": "Fm-3m", "share_of_atoms": 0.222, "formation_energy_eV_per_atom": -1.414, "structure_is_from": "the Materials Project"}, {"formula": "Na5As4", "space_group": "C2/m", "share_of_atoms": 0.214, "formation_energy_eV_per_atom": -0.527, "structure_is_from": "the Materials Project"}, {"formula": "Na3As", "space_group": "P6_3/mmc", "share_of_atoms": 0.175, "formation_energy_eV_per_atom": -0.551, "structure_is_from": "the Materials Project"}], "energy_above_that_mixture_meV_per_atom": 102}, "notes_on_the_results": {"notes": ["DFT reaches this structure both by itself and after a learned potential has taken the relaxation's first steps. No distortion of lower symmetry was looked for, except any that an order of spins or orbitals brings, so the crystal may be unstable against one.", "Opposed spins lay about as low or lower in the rougher runs, and that order may not have been relaxed in the structure by which parallel spins then gained, so the kind of order isn't decided.", "Through its 4 As, Na shares edges with 4 Na and 4 Pu, and corners with 4 Na (Na–As–Na 86°) and 8 Pu. Through its 4 As and 4 O, Pu shares faces with 4 Pu, edges with 4 Na and 4 Pu, and corners with 8 Na and 4 Pu.", "The formation energy is relative to bcc Na, distorted δ-Pu (not its usual form, antiferromagnetic in r²SCAN, unlike the real metal), black As (not its usual form) and O₂ molecules.", "A distortion to a lower symmetry strains the crystal by up to 0.6% and shifts atoms by up to 0.06 Å, which is averaged out in the structure that is given. Before that averaging, Pu has 4 O (1 at 2.31, 2 at 2.32 and 1 at 2.35 Å)."]}, "run_times": {"relaxation_and_ground_state": ["The learned potential PET-OMat, first guess at the structure, which DFT may not use (8 atoms): 6 s on 4 vCPUs (AMD EPYC).", "r²SCAN single point, 8 runs (spin-polarised): from 20 s (8 atoms, 64 k-points) to 95 s (16 atoms, 100 k-points, light settings) on 4 vCPUs (Intel Xeon), summing to 7.5 min.", "r²SCAN single point, 9 runs (spin-polarised): from 28 s (16 atoms, 100 k-points, light settings) to 4.0 min (32 atoms, 192 k-points) on 16 vCPUs (Intel Xeon), summing to 13 min.", "r²SCAN relaxation, 7 runs (spin-polarised): from 69 s (8 atoms, 256 k-points, 6 steps) to 8.8 min (16 atoms, 384 k-points, 4 steps) on 16 vCPUs (Intel Xeon), summing to 39 min.", "r²SCAN relaxation (8 atoms, 100 k-points, spin-polarised, 6 steps): 1.9 min on 4 vCPUs (Intel Xeon).", "r²SCAN single point with band energies, 3 runs (8 atoms, 600 k-points, spin-polarised): from 86 s (bands at 24 k-points) to 3.5 min (bands at 9 k-points) on 16 vCPUs (Intel Xeon), summing to 7.3 min.", "r²SCAN single point with density of states (8 atoms, 128 k-points, 1,024-point k-mesh for the density of states, spin-polarised): 41 s on 16 vCPUs (Intel Xeon).", "r²SCAN+SOC single point with density of states (8 atoms, 128 k-points, 1,024-point k-mesh for the density of states): 4.8 min on 16 vCPUs (Intel Xeon).", "Together these used 18 vCPU-hours."]}}